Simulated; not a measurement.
{"material": "monolayer GaSe on AuAl₂(111)", "family": "contacts to monolayer semiconductors", "design": {"channel": "GaSe", "contact": "AuAl2", "face": null}, "system": "monolayer GaSe on AuAl₂(111)", "channel": "GaSe", "contact": "AuAl₂", "contact_structure": "fluorite", "contact_face": "(111)", "method": "One unstrained sheet on a slab of the contact, relaxed in r²SCAN+rVV10 by our DFT code, with 0.1 eV of Gaussian smearing, from a structure that the learned potential PET-MAD had chosen and relaxed. The free sheet's HSE06 band edges, with spin–orbit shifts from r²SCAN in VASP, are placed by the electrostatic potential at the sheet's innermost atoms. The values are the cells' weighted mean.", "check_against_measurements": {"summary": "Against published spectra of 18 monolayers on clean conductors (such as those of Bruix et al.), hole barriers were 0.20 eV off (root mean square, and 0.64 at worst), and the change from one channel to another 0.13 eV off, while three monolayer transistors' electron barriers (Xing et al. and Liu et al.) were 0.16 to 0.63 eV under the calculated ones. The change from one contact to another is much less sure: in those spectra it was 0.23 eV off, no better than predicting no change (0.20), and in devices, mostly of thicker flakes that were calculated as one sheet, it was 0.34 eV off against 0.42, a gain that rests on one laboratory's series, with only 5 of 14 large calculated changes measured at half their size or more. One more measured contact gave no result, as its relaxation didn't settle. A later comparison, with one spectrum each of MoSSe, WSSe, PtTe₂, phosphorene, arsenene and PbI₂ (such as that of Sakano et al.), was worse: their hole barriers were 0.38 eV off (0.73 for phosphorene), and a change of channel 0.41 eV, against 0.73 for predicting none. Beyond those, only the dichalcogenides of Mo and W, PtSe₂, InSe and GaSe were compared. The other properties, the metallic compounds and most of the other contacts weren't.", "properties": {"electron barrier": {"bar": "missed, with an error of 0.23 eV in a change of contact in spectra, against 0.20 for predicting no change, though it met the bar in devices and, over all the spectra, for a change of channel", "least_change_taken_as_resolved": "0.45 eV"}, "hole barrier": {"bar": "missed, with an error of 0.23 eV in a change of contact in spectra, against 0.20 for predicting no change, though it met the bar in devices and, over all the spectra, for a change of channel", "least_change_taken_as_resolved": "0.45 eV"}}, "failed": {"a barrier's change between two contacts, against spectra": "an error in a change of 0.23 eV, against a bar of 0.40 and 0.20 for predicting no change, though it beat that against devices"}}, "limits": "This is an ideal, clean and static contact to an undoped sheet, unlike a metal that is evaporated straight onto one. The free sheet's edges are moved rigidly, which leaves out the contact's screening of the gap and the mixing of their states. Barriers read from transistors can be far lower. Only pure Fe, Co and Ni have spin, and no charge density wave is looked for, though a contact's free top layer can relax into one. The sheet can shift one thin slab's work function by up to about 0.3 eV.", "definitions": "The electron barrier is the sheet's conduction edge less the Fermi level, and the hole barrier the Fermi level less its valence edge. The spacing is between the two facing planes of atoms. The work of separation parts the two without letting either relax.", "free_sheet": {"structure": "GaSe type", "lattice_A": [3.75, 3.75], "ionisation_energy_eV": 6.312, "electron_affinity_eV": 3.324}, "values": {"electron_barrier_eV": 0.715, "hole_barrier_eV": 2.273, "work_function_of_slab_underside_eV": 4.41, "vacuum_level_change_on_adding_sheet_eV": -0.351, "rigid_work_of_separation_J_per_m2": 0.377, "spacing_between_outer_planes_A": 2.845}, "cells": [{"contact_thickness": "9 planes", "contact_strains": [0.003, 0.003], "area_A2": 109.62, "weight": 0.5, "values": {"electron_barrier_eV": 0.66, "hole_barrier_eV": 2.327, "work_function_of_slab_underside_eV": 4.335, "vacuum_level_change_on_adding_sheet_eV": -0.33, "rigid_work_of_separation_J_per_m2": 0.404, "spacing_between_outer_planes_A": 2.779}, "largest_force_eV_per_A": 0.009, "structure_from_learned_potential": {"cell_A": [[11.251, 0.0, 0.0], [-5.625, 9.743, 0.0], [0.0, 0.0, 29.95]], "symbols": ["Ga", "Ga", "Se", "Se", "Ga", "Ga", "Se", "Se", "Ga", "Ga", "Se", "Se", "Ga", "Ga", "Se", "Se", "Ga", "Ga", "Se", "Se", "Ga", "Ga", "Se", "Se", "Ga", "Ga", "Se", "Se", "Ga", "Ga", "Se", "Se", "Ga", "Ga", "Se", "Se", "Al", "Al", "Al", "Al", "Al", "Al", "Al", "Au", "Au", "Au", "Au", "Au", "Au", "Au", "Al", "Al", "Al", "Al", "Al", "Al", "Al", "Al", "Al", "Al", "Al", "Al", "Al", "Al", "Au", "Au", "Au", "Au", "Au", "Au", "Au", "Al", "Al", "Al", "Al", "Al", "Al", "Al", "Al", "Al", "Al", "Al", "Al", "Al", "Al", "Au", "Au", "Au", "Au", "Au", "Au", "Au", "Al", "Al", "Al", "Al", "Al", "Al", "Al"], "positions_A": [[4.578, 4.124, 21.767], [4.593, 4.08, 19.319], [4.597, 6.299, 22.918], [4.583, 6.23, 18.091], [2.721, 7.38, 21.764], [2.699, 7.382, 19.308], [2.684, 9.545, 22.932], [2.669, 9.528, 18.106], [0.818, 10.637, 21.747], [0.818, 10.637, 19.297], [0.832, 12.802, 22.929], [0.861, 12.795, 18.102], [8.314, 4.174, 21.766], [8.325, 4.155, 19.31], [8.312, 6.339, 22.921], [8.384, 6.36, 18.088], [6.443, 7.392, 21.708], [6.447, 7.396, 19.225], [6.422, 9.536, 22.924], [6.372, 9.592, 18.092], [4.548, 10.641, 21.772], [4.505, 10.653, 19.324], [4.547, 12.807, 22.947], [4.583, 12.829, 18.179], [12.072, 4.142, 21.832], [12.073, 4.143, 19.408], [12.084, 6.326, 22.95], [12.087, 6.285, 18.175], [10.208, 7.404, 21.772], [10.24, 7.439, 19.322], [10.192, 9.567, 22.934], [10.183, 9.592, 18.104], [8.297, 10.616, 21.77], [8.311, 10.637, 19.315], [8.333, 12.783, 22.948], [8.297, 12.8, 18.178], [0.027, -0.019, 15.299], [4.029, 1.363, 15.204], [0.801, 4.169, 15.13], [-2.439, 6.934, 15.306], [8.006, 2.778, 15.206], [4.818, 5.595, 15.311], [1.618, 8.364, 15.204], [3.232, 3.715, 14.589], [7.205, 5.093, 14.582], [4.027, 7.904, 14.582], [6.429, 0.918, 14.57], [-0.019, 6.497, 14.586], [-3.199, 9.252, 14.582], [-0.805, 2.293, 14.588], [1.616, 1.826, 13.726], [5.621, 3.246, 13.709], [2.425, 6.045, 13.728], [-0.81, 8.803, 13.706], [-1.636, 4.636, 13.728], [6.427, 7.416, 13.733], [8.844, 0.456, 13.707], [4.018, 7.888, 11.971], [-3.214, 9.279, 11.971], [-0.804, 2.32, 11.971], [7.233, 5.104, 11.971], [6.429, 0.928, 11.971], [3.214, 3.712, 11.971], [0.0, 6.496, 11.971], [1.607, 1.856, 11.111], [5.625, 3.248, 11.111], [2.411, 6.032, 11.111], [-0.804, 8.816, 11.111], [-1.607, 4.64, 11.111], [6.429, 7.424, 11.111], [8.84, 0.464, 11.111], [0.0, 0.0, 10.216], [4.018, 1.392, 10.216], [0.804, 4.176, 10.216], [-2.411, 6.96, 10.216], [8.036, 2.784, 10.216], [4.822, 5.568, 10.216], [1.607, 8.352, 10.216], [2.411, 6.032, 8.515], [6.429, 7.424, 8.515], [8.84, 0.464, 8.515], [5.625, 3.248, 8.515], [-0.804, 8.816, 8.515], [1.607, 1.856, 8.515], [-1.607, 4.64, 8.515], [0.0, 0.0, 7.59], [4.018, 1.392, 7.59], [0.804, 4.176, 7.59], [-2.411, 6.96, 7.59], [8.036, 2.784, 7.59], [4.822, 5.568, 7.59], [1.607, 8.352, 7.59], [4.018, 7.888, 7.0], [-3.214, 9.279, 7.0], [-0.804, 2.32, 7.0], [7.233, 5.104, 7.0], [6.429, 0.928, 7.0], [3.214, 3.712, 7.0], [0.0, 6.496, 7.0]]}, "structure_after_dft": {"cell_A": [[11.251, 0.0, 0.0], [-5.625, 9.743, 0.0], [0.0, 0.0, 29.95]], "symbols": ["Ga", "Ga", "Se", "Se", "Ga", "Ga", "Se", "Se", "Ga", "Ga", "Se", "Se", "Ga", "Ga", "Se", "Se", "Ga", "Ga", "Se", "Se", "Ga", "Ga", "Se", "Se", "Ga", "Ga", "Se", "Se", "Ga", "Ga", "Se", "Se", "Ga", "Ga", "Se", "Se", "Al", "Al", "Al", "Al", "Al", "Al", "Al", "Au", "Au", "Au", "Au", "Au", "Au", "Au", "Al", "Al", "Al", "Al", "Al", "Al", "Al", "Al", "Al", "Al", "Al", "Al", "Al", "Al", "Au", "Au", "Au", "Au", "Au", "Au", "Au", "Al", "Al", "Al", "Al", "Al", "Al", "Al", "Al", "Al", "Al", "Al", "Al", "Al", "Al", "Au", "Au", "Au", "Au", "Au", "Au", "Au", "Al", "Al", "Al", "Al", "Al", "Al", "Al"], "positions_A": [[4.56, 4.117, 21.679], [4.582, 4.068, 19.247], [4.598, 6.302, 22.804], [4.577, 6.223, 18.017], [2.722, 7.393, 21.668], [2.702, 7.394, 19.228], [2.687, 9.555, 22.833], [2.664, 9.533, 18.02], [0.818, 10.641, 21.658], [0.817, 10.64, 19.222], [0.822, 12.803, 22.833], [0.857, 12.795, 18.02], [8.304, 4.172, 21.67], [8.313, 4.156, 19.231], [8.31, 6.341, 22.807], [8.39, 6.365, 18.017], [6.443, 7.393, 21.603], [6.444, 7.395, 19.139], [6.421, 9.535, 22.807], [6.36, 9.597, 18.018], [4.548, 10.661, 21.683], [4.495, 10.666, 19.252], [4.536, 12.82, 22.863], [4.581, 12.84, 18.115], [12.07, 4.144, 21.754], [12.071, 4.143, 19.344], [12.098, 6.331, 22.862], [12.092, 6.279, 18.11], [10.222, 7.398, 21.682], [10.253, 7.441, 19.25], [10.195, 9.563, 22.833], [10.186, 9.592, 18.022], [8.303, 10.614, 21.67], [8.314, 10.629, 19.231], [8.324, 12.77, 22.862], [8.284, 12.796, 18.11], [0.028, -0.014, 15.325], [4.038, 1.373, 15.252], [0.804, 4.176, 15.157], [-2.433, 6.941, 15.325], [8.008, 2.775, 15.254], [4.818, 5.596, 15.328], [1.614, 8.378, 15.257], [3.231, 3.726, 14.567], [7.209, 5.097, 14.565], [4.026, 7.909, 14.565], [6.429, 0.927, 14.53], [-0.02, 6.504, 14.566], [-3.197, 9.261, 14.564], [-0.8, 2.297, 14.568], [1.621, 1.83, 13.794], [5.622, 3.25, 13.779], [2.426, 6.056, 13.794], [-0.804, 8.811, 13.778], [-1.635, 4.64, 13.794], [6.43, 7.422, 13.806], [8.844, 0.464, 13.779], [4.018, 7.888, 11.973], [-3.214, 9.279, 11.973], [-0.804, 2.32, 11.973], [7.233, 5.104, 11.973], [6.429, 0.928, 11.973], [3.214, 3.712, 11.973], [0.0, 6.496, 11.973], [1.607, 1.856, 11.17], [5.625, 3.248, 11.17], [2.411, 6.032, 11.17], [-0.804, 8.816, 11.17], [-1.607, 4.64, 11.17], [6.429, 7.424, 11.17], [8.84, 0.464, 11.17], [0.0, 0.0, 10.309], [4.018, 1.392, 10.309], [0.804, 4.176, 10.309], [-2.411, 6.96, 10.309], [8.036, 2.784, 10.309], [4.822, 5.568, 10.309], [1.607, 8.352, 10.309], [2.411, 6.032, 8.538], [6.429, 7.424, 8.538], [8.84, 0.464, 8.538], [5.625, 3.248, 8.538], [-0.804, 8.816, 8.538], [1.607, 1.856, 8.538], [-1.607, 4.64, 8.538], [0.0, 0.0, 7.727], [4.018, 1.392, 7.727], [0.804, 4.176, 7.727], [-2.411, 6.96, 7.727], [8.036, 2.784, 7.727], [4.822, 5.568, 7.727], [1.607, 8.352, 7.727], [4.018, 7.888, 7.03], [-3.214, 9.279, 7.03], [-0.804, 2.32, 7.03], [7.233, 5.104, 7.03], [6.429, 0.928, 7.03], [3.214, 3.712, 7.03], [0.0, 6.496, 7.03]]}}, {"contact_thickness": "12 planes", "contact_strains": [0.003, 0.003], "area_A2": 109.62, "weight": 0.5, "values": {"electron_barrier_eV": 0.769, "hole_barrier_eV": 2.219, "work_function_of_slab_underside_eV": 4.485, "vacuum_level_change_on_adding_sheet_eV": -0.373, "rigid_work_of_separation_J_per_m2": 0.349, "spacing_between_outer_planes_A": 2.91}, "largest_force_eV_per_A": 0.009, "structure_from_learned_potential": {"cell_A": [[11.251, 0.0, 0.0], [-5.625, 9.743, 0.0], [0.0, 0.0, 33.421]], "symbols": ["Ga", "Ga", "Se", "Se", "Ga", "Ga", "Se", "Se", "Ga", "Ga", "Se", "Se", "Ga", "Ga", "Se", "Se", "Ga", "Ga", "Se", "Se", "Ga", "Ga", "Se", "Se", "Ga", "Ga", "Se", "Se", "Ga", "Ga", "Se", "Se", "Ga", "Ga", "Se", "Se", "Al", "Al", "Al", "Al", "Al", "Al", "Al", "Au", "Au", "Au", "Au", "Au", "Au", "Au", "Al", "Al", "Al", "Al", "Al", "Al", "Al", "Al", "Al", "Al", "Al", "Al", "Al", "Al", "Au", "Au", "Au", "Au", "Au", "Au", "Au", "Al", "Al", "Al", "Al", "Al", "Al", "Al", "Al", "Al", "Al", "Al", "Al", "Al", "Al", "Au", "Au", "Au", "Au", "Au", "Au", "Au", "Al", "Al", "Al", "Al", "Al", "Al", "Al", "Al", "Al", "Al", "Al", "Al", "Al", "Al", "Au", "Au", "Au", "Au", "Au", "Au", "Au", "Al", "Al", "Al", "Al", "Al", "Al", "Al"], "positions_A": [[4.571, 4.144, 25.239], [4.587, 4.103, 22.791], [4.591, 6.319, 26.39], [4.575, 6.251, 21.561], [2.713, 7.4, 25.237], [2.692, 7.402, 22.782], [2.678, 9.566, 26.403], [2.662, 9.546, 21.577], [0.812, 10.657, 25.218], [0.812, 10.657, 22.768], [0.826, 12.821, 26.401], [0.854, 12.814, 21.573], [8.307, 4.193, 25.236], [8.319, 4.174, 22.779], [8.305, 6.357, 26.392], [8.377, 6.378, 21.556], [6.436, 7.412, 25.178], [6.439, 7.414, 22.694], [6.415, 9.556, 26.393], [6.366, 9.61, 21.56], [4.542, 10.661, 25.242], [4.499, 10.672, 22.793], [4.54, 12.826, 26.419], [4.576, 12.848, 21.647], [12.064, 4.162, 25.302], [12.065, 4.164, 22.877], [12.076, 6.346, 26.422], [12.079, 6.307, 21.647], [10.2, 7.424, 25.242], [10.23, 7.459, 22.792], [10.185, 9.587, 26.404], [10.175, 9.614, 21.575], [8.29, 10.638, 25.24], [8.304, 10.66, 22.784], [8.325, 12.803, 26.42], [8.29, 12.823, 21.648], [0.026, -0.017, 18.778], [4.028, 1.363, 18.679], [0.801, 4.168, 18.604], [-2.438, 6.934, 18.784], [8.007, 2.777, 18.683], [4.818, 5.593, 18.778], [1.617, 8.365, 18.678], [3.231, 3.713, 18.064], [7.207, 5.093, 18.06], [4.027, 7.904, 18.061], [6.429, 0.919, 18.047], [-0.019, 6.496, 18.064], [-3.2, 9.251, 18.061], [-0.805, 2.293, 18.065], [1.615, 1.823, 17.206], [5.622, 3.246, 17.188], [2.426, 6.045, 17.208], [-0.811, 8.802, 17.186], [-1.637, 4.636, 17.206], [6.428, 7.416, 17.214], [8.844, 0.455, 17.187], [4.018, 7.888, 15.441], [-3.214, 9.279, 15.441], [-0.804, 2.32, 15.441], [7.233, 5.104, 15.441], [6.429, 0.928, 15.441], [3.214, 3.712, 15.441], [0.0, 6.496, 15.441], [1.607, 1.856, 14.588], [5.625, 3.248, 14.588], [2.411, 6.032, 14.588], [-0.804, 8.816, 14.588], [-1.607, 4.64, 14.588], [6.429, 7.424, 14.588], [8.84, 0.464, 14.588], [0.0, 0.0, 13.701], [4.018, 1.392, 13.701], [0.804, 4.176, 13.701], [-2.411, 6.96, 13.701], [8.036, 2.784, 13.701], [4.822, 5.568, 13.701], [1.607, 8.352, 13.701], [2.411, 6.032, 11.985], [6.429, 7.424, 11.985], [8.84, 0.464, 11.985], [5.625, 3.248, 11.985], [-0.804, 8.816, 11.985], [1.607, 1.856, 11.985], [-1.607, 4.64, 11.985], [0.0, 0.0, 11.105], [4.018, 1.392, 11.105], [0.804, 4.176, 11.105], [-2.411, 6.96, 11.105], [8.036, 2.784, 11.105], [4.822, 5.568, 11.105], [1.607, 8.352, 11.105], [4.018, 7.888, 10.224], [-3.214, 9.279, 10.224], [-0.804, 2.32, 10.224], [7.233, 5.104, 10.224], [6.429, 0.928, 10.224], [3.214, 3.712, 10.224], [0.0, 6.496, 10.224], [0.804, 4.176, 8.512], [4.822, 5.568, 8.512], [1.607, 8.352, 8.512], [4.018, 1.392, 8.512], [-2.411, 6.96, 8.512], [0.0, 0.0, 8.512], [8.036, 2.784, 8.512], [4.018, 7.888, 7.588], [-3.214, 9.279, 7.588], [-0.804, 2.32, 7.588], [7.233, 5.104, 7.588], [6.429, 0.928, 7.588], [3.214, 3.712, 7.588], [0.0, 6.496, 7.588], [2.411, 6.032, 7.0], [6.429, 7.424, 7.0], [8.84, 0.464, 7.0], [5.625, 3.248, 7.0], [-0.804, 8.816, 7.0], [1.607, 1.856, 7.0], [-1.607, 4.64, 7.0]]}, "structure_after_dft": {"cell_A": [[11.251, 0.0, 0.0], [-5.625, 9.743, 0.0], [0.0, 0.0, 33.421]], "symbols": ["Ga", "Ga", "Se", "Se", "Ga", "Ga", "Se", "Se", "Ga", "Ga", "Se", "Se", "Ga", "Ga", "Se", "Se", "Ga", "Ga", "Se", "Se", "Ga", "Ga", "Se", "Se", "Ga", "Ga", "Se", "Se", "Ga", "Ga", "Se", "Se", "Ga", "Ga", "Se", "Se", "Al", "Al", "Al", "Al", "Al", "Al", "Al", "Au", "Au", "Au", "Au", "Au", "Au", "Au", "Al", "Al", "Al", "Al", "Al", "Al", "Al", "Al", "Al", "Al", "Al", "Al", "Al", "Al", "Au", "Au", "Au", "Au", "Au", "Au", "Au", "Al", "Al", "Al", "Al", "Al", "Al", "Al", "Al", "Al", "Al", "Al", "Al", "Al", "Al", "Au", "Au", "Au", "Au", "Au", "Au", "Au", "Al", "Al", "Al", "Al", "Al", "Al", "Al", "Al", "Al", "Al", "Al", "Al", "Al", "Al", "Au", "Au", "Au", "Au", "Au", "Au", "Au", "Al", "Al", "Al", "Al", "Al", "Al", "Al"], "positions_A": [[4.559, 4.136, 25.201], [4.57, 4.107, 22.771], [4.588, 6.318, 26.328], [4.564, 6.255, 21.543], [2.712, 7.407, 25.19], [2.696, 7.41, 22.754], [2.68, 9.568, 26.36], [2.664, 9.561, 21.57], [0.81, 10.657, 25.192], [0.809, 10.657, 22.76], [0.818, 12.822, 26.36], [0.832, 12.812, 21.569], [8.299, 4.186, 25.191], [8.304, 4.172, 22.755], [8.304, 6.356, 26.329], [8.37, 6.367, 21.542], [6.435, 7.409, 25.126], [6.435, 7.41, 22.667], [6.414, 9.554, 26.329], [6.369, 9.608, 21.543], [4.539, 10.671, 25.202], [4.508, 10.675, 22.773], [4.533, 12.832, 26.375], [4.569, 12.85, 21.637], [12.061, 4.161, 25.261], [12.061, 4.161, 22.85], [12.084, 6.345, 26.374], [12.08, 6.304, 21.635], [10.208, 7.42, 25.201], [10.227, 7.444, 22.772], [10.182, 9.581, 26.36], [10.184, 9.598, 21.57], [8.295, 10.634, 25.19], [8.304, 10.645, 22.755], [8.316, 12.793, 26.374], [8.282, 12.815, 21.636], [0.021, -0.014, 18.738], [4.032, 1.376, 18.638], [0.802, 4.174, 18.575], [-2.433, 6.943, 18.738], [8.014, 2.775, 18.64], [4.818, 5.59, 18.739], [1.61, 8.369, 18.64], [3.227, 3.722, 17.997], [7.21, 5.099, 17.996], [4.025, 7.903, 17.996], [6.427, 0.925, 17.966], [-0.02, 6.499, 17.997], [-3.204, 9.26, 17.996], [-0.801, 2.298, 17.997], [1.615, 1.831, 17.214], [5.62, 3.251, 17.198], [2.424, 6.049, 17.214], [-0.808, 8.807, 17.198], [-1.633, 4.64, 17.214], [6.427, 7.421, 17.227], [8.845, 0.461, 17.198], [4.018, 7.888, 15.399], [-3.214, 9.279, 15.399], [-0.804, 2.32, 15.399], [7.233, 5.104, 15.399], [6.429, 0.928, 15.399], [3.214, 3.712, 15.399], [0.0, 6.496, 15.399], [1.607, 1.856, 14.571], [5.625, 3.248, 14.571], [2.411, 6.032, 14.571], [-0.804, 8.816, 14.571], [-1.607, 4.64, 14.571], [6.429, 7.424, 14.571], [8.84, 0.464, 14.571], [0.0, 0.0, 13.757], [4.018, 1.392, 13.757], [0.804, 4.176, 13.757], [-2.411, 6.96, 13.757], [8.036, 2.784, 13.757], [4.822, 5.568, 13.757], [1.607, 8.352, 13.757], [2.411, 6.032, 11.956], [6.429, 7.424, 11.956], [8.84, 0.464, 11.956], [5.625, 3.248, 11.956], [-0.804, 8.816, 11.956], [1.607, 1.856, 11.956], [-1.607, 4.64, 11.956], [0.0, 0.0, 11.151], [4.018, 1.392, 11.151], [0.804, 4.176, 11.151], [-2.411, 6.96, 11.151], [8.036, 2.784, 11.151], [4.822, 5.568, 11.151], [1.607, 8.352, 11.151], [4.018, 7.888, 10.301], [-3.214, 9.279, 10.301], [-0.804, 2.32, 10.301], [7.233, 5.104, 10.301], [6.429, 0.928, 10.301], [3.214, 3.712, 10.301], [0.0, 6.496, 10.301], [0.804, 4.176, 8.52], [4.822, 5.568, 8.52], [1.607, 8.352, 8.52], [4.018, 1.392, 8.52], [-2.411, 6.96, 8.52], [0.0, 0.0, 8.52], [8.036, 2.784, 8.52], [4.018, 7.888, 7.707], [-3.214, 9.279, 7.707], [-0.804, 2.32, 7.707], [7.233, 5.104, 7.707], [6.429, 0.928, 7.707], [3.214, 3.712, 7.707], [0.0, 6.496, 7.707], [2.411, 6.032, 7.042], [6.429, 7.424, 7.042], [8.84, 0.464, 7.042], [5.625, 3.248, 7.042], [-0.804, 8.816, 7.042], [1.607, 1.856, 7.042], [-1.607, 4.64, 7.042]]}}], "run_times": ["starting structure from the learned potential PET-MAD, 2 runs (99 to 120 atoms): 41 to 52 s each on 16 vCPUs (AMD EPYC).", "r²SCAN+rVV10 relaxation in our DFT code, 2 runs (99 to 120 atoms): 184 to 211 s each on 60 vCPUs (AMD EPYC).", "r²SCAN+rVV10 single point in our DFT code, 2 runs (99 to 120 atoms): 134 to 168 s each on 60 vCPUs (AMD EPYC).", "r²SCAN+rVV10 single points on the whole and its two parts in our DFT code, 2 runs (99 to 120 atoms): 120 to 156 s each on 60 vCPUs (AMD EPYC)."]}